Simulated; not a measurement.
{"formula": "TaVB4", "space_group": "Immm", "property": "optical response and colour of a metal", "method": {"name": "r²SCAN", "program": "dft", "known_error": "In our tests on 21 metals, its reflectance near 633 nm missed the measured one by 4 percentage points in the median, but by 19 to 28 in copper, TiN and AuAl₂, and in an earlier test by 38 in VN."}, "notes": ["The spectrum is that of independent particles, without local fields or spin–orbit coupling. The free electrons' damping isn't calculated, but taken as 0.1 eV. The transitions between bands are smeared by 0.1 eV, and their lifetimes, which would smooth peaks and dips, are left out.", "A reflectance is a flat surface's at normal incidence, and the colour is that of its mirror reflection in daylight. They and ε are means over polarisations. The film is free-standing and has that mean ε, and the sunlight is AM1.5G. The sphere is far smaller than the wavelength, and a value for a range is a mean over photon energy.", "These are the figures of the magnetic order that is given, and can change much with that order. The plasma energy and colour can be far off if the moments are false.", "The lowest plasmon is taken as the first energy at which ε₁ rises through zero with an ε₂ under 2, or under 5 if that zero is sharp.", "The remaining notes are on the crystal's structure and ground state.", "r²SCAN can give a metal moments that are too large, or that the real one lacks, and can choose the wrong order."], "caution": "The crystal's structure or ground state is in some doubt; see the notes after the results.", "values": {"unscreened_plasma_energy_of_free_electrons_eV": 4.84, "polarisation_of_plasmon_and_onset": "along c", "lowest_plasmon_eV": null, "interband_onset_eV": null, "reflectance_percent": {"450 nm": 49, "550 nm": 64, "633 nm": 71, "650 nm": 72}, "permittivity_at_633_nm": {"ε1": -15, "ε2": 18}, "interband_ε2": {"0.5 eV": 109, "0.75 eV": 85, "1 eV": 66, "1.25 eV": 48, "1.5 eV": 36, "2 eV": 17, "3 eV": 9.1, "5 eV": 9.6}, "plasmonic_quality_−ε1/ε2_at_633_nm": 0.81, "colour_CIELAB": {"L*": 84, "a*": 0, "b*": 14, "C*": 14}, "sunlight_absorbed_by_an_opaque_piece_percent": 32, "daylight_through_a_10_nm_film_percent": 27, "width_of_hyperbolic_range_eV": null, "absorption_of_a_small_sphere_in_water_um2_per_um3": {"400 to 700 nm": 20, "700 to 1350 nm": 2.9}, "mean_interband_ε2_from_800_to_2500_nm": 67}, "structure": {"cell": {"a": 3.041, "b": 5.266, "c": 6.42}, "sites": [["Ta", "2a", 0, 0, 0], ["V", "2c", 0.5, 0.5, 0], ["B", "8l", 0, 0.3333, 0.2473]], "relaxed_in": "r²SCAN", "starting_structure": "a calculated one from the Open Quantum Materials Database"}, "ground_state": {"method": "r²SCAN", "program": "dft", "energy_above_hull_meV_per_atom": 42, "magnetic_order": "antiferromagnetic"}, "notes_on_the_results": {"notes": ["The free electrons' plasma energy is 4.84 eV (4.4 along a, 4.9 along b and 5.2 along c). The plasmon is given for light polarised along c, where the crystal conducts best. That polarisation's ε₁ first rises through zero at 3.69 eV, but with an ε₂ of 11 that is too damped to count as a plasmon. That polarisation has no plasmon up to 24 eV.", "For light polarised along c, the ε₂ of the transitions between bands is already over 1 at 0.3 eV, the lowest energy that is looked at, so no onset is given.", "At 633 nm, depending on the polarisation, it reflects 74% along a, 72% along b and 67% along c, a contrast of 6 points by the unrounded values.", "The absorption of a small sphere of it in water has no strong, clear peak between 0.5 and 5 eV, but rises to 43 μm² per μm³ by 5 eV. The sphere's plasmon needs ε₁ near −3.5 and a small ε₂.", "From 5.38 eV to 8 eV, the highest that is looked at, ε₁ is negative for one polarisation and positive for another, and that is the widest of several such stretches. But to count as hyperbolic it has to be larger in size than ε₂ in both, and no such range is 0.05 eV wide. Within that stretch it comes nearest at 7.98 eV, where ε is 1.6 + 7.4i along a, 0.41 + 6.8i along b and −1.6 + 7.2i along c.", "The order of its spins splits polarisations that the structure makes alike, so its contrast between polarisations and any hyperbolic range may owe something to that order, and aren't given as values.", "The remaining notes are on the crystal's structure and ground state.", "Another structure of this formula, one from the Materials Project in space group P6/mmm, lies 6 meV per atom below the crystal."]}, "run_times": {"this_property": ["r²SCAN single point with independent-particle optics (12 atoms, 1,024 k-points, 256-point k-mesh for the optics, 97 bands, k·p interpolation between the k-points, spin-polarised): 72 s on 16 vCPUs (AMD EPYC)."]}}